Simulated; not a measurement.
{"formula": "Ta5Mn", "space_group": "Cmmm", "property": "plasma frequency and Fermi velocity", "method": {"name": "r²SCAN", "program": "The DFT code and BoltzTraP2 26.3.1", "known_error": "In our tests on 28 metals, its plasma frequencies missed the measured ones by 13% in the median and were mostly too high, most of all in the magnets Fe and FeSn, at 1.7 and 2.6 times the measured."}, "notes": ["BoltzTraP2 interpolated the bands from 5753 irreducible k-points. The sums over the Fermi surface are at 300 K, without spin–orbit coupling. The plasma frequency is Drude's, unscreened. All electrons are taken to have one mean free path λ, which isn't calculated. Correlations that make electrons heavier are left out.", "These are the figures of the magnetic order that is given, and can change much with that order.", "The remaining notes are on the crystal's structure and ground state.", "r²SCAN can give a metal moments that are too large, or that the real one lacks, and can choose the wrong order."], "caution": "The crystal's structure or ground state is in some doubt; see the notes after the results.", "values": {"plasma_frequency_eV": 4.99, "rms_fermi_velocity_1e5_m_per_s": 4.18, "resistivity_times_mean_free_path_1e-16_ohm_m2": 8.73, "lowest_plasma_frequency_eV": 3.73, "highest_plasma_frequency_eV": 6.14, "resistivity_times_mean_free_path_along_best_axis_1e-16_ohm_m2": 5.82, "resistivity_times_mean_free_path_along_worst_axis_1e-16_ohm_m2": 14.5}, "structure": {"cell": {"a": 4.589, "b": 13.667, "c": 3.284}, "sites": [["Ta", "2a", 0, 0, 0], ["Ta", "4i", 0, 0.3367, 0], ["Ta", "4j", 0, 0.1648, 0.5], ["Mn", "2c", 0.5, 0, 0.5]], "relaxed_in": "r²SCAN", "starting_structure": "a calculated one from the Alexandria database"}, "ground_state": {"method": "r²SCAN", "program": "dft", "energy_above_hull_meV_per_atom": 88, "magnetic_order": "antiferromagnetic"}, "notes_on_the_results": {"notes": ["The plasma frequency is 6.14 eV along c, 4.81 along b and 3.73 along a, with a root mean square of 4.99. On their own k-mesh, these sums have 0.94 states per eV and atom at the Fermi level.", "The resistivity times λ is 5.82 × 10⁻¹⁶ Ω m² along c, 9.71 along b and 14.5 along a, with a harmonic mean of 8.73.", "The remaining notes are on the crystal's structure and ground state.", "Another structure of this formula, one from Alexandria in space group P4/mmm, lies 35 meV per atom below the crystal."]}, "run_times": {"this_property": ["r²SCAN single point with band energies, 23 runs (12 atoms, 432 k-points, spin-polarised): from 26 s (bands at 368 k-points) to 1.9 min (bands at 510 k-points) on 16 vCPUs, summing to 24 min.", "BoltzTraP2, band interpolation and Boltzmann transport, 4 runs (12 atoms, 26 bands): from 9 s (100 irreducible k-points) to 40 s (2,039 irreducible k-points) on 4 vCPUs (AMD EPYC), summing to 72 s.", "BoltzTraP2, band interpolation and Boltzmann transport (12 atoms, 26 bands, 5,753 irreducible k-points): 1.9 min on 32 vCPUs (AMD EPYC).", "Together these used 7.5 vCPU-hours."]}}